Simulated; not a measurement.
{"formula": "YMg3Zn8", "space_group": "P3m1", "property": "optical response and colour of a metal", "method": {"name": "r²SCAN", "program": "dft", "known_error": "In our tests on 21 metals, its reflectance near 633 nm missed the measured one by 4 percentage points in the median, but by 19 to 28 in copper, TiN and AuAl₂, and in an earlier test by 38 in VN."}, "notes": ["The spectrum is that of independent particles, without local fields or spin–orbit coupling. The free electrons' damping isn't calculated, but taken as 0.1 eV. The transitions between bands are smeared by 0.1 eV, and their lifetimes, which would smooth peaks and dips, are left out.", "A reflectance is a flat surface's at normal incidence, and the colour is that of its mirror reflection in daylight. They and ε are means over polarisations. The film is free-standing and has that mean ε, and the sunlight is AM1.5G. The sphere is far smaller than the wavelength, and a value for a range is a mean over photon energy.", "The lowest plasmon is taken as the first energy at which ε₁ rises through zero with an ε₂ under 2, or under 5 if that zero is sharp. The strongest peak of energy loss can lie far higher. Over 8 eV ε₁ often grazes zero, so the plasmon can be many eV wide, and another zero could have counted. Its energy hasn't been tested against measurement."], "values": {"unscreened_plasma_energy_of_free_electrons_eV": 4.27, "least_unscreened_plasma_energy_over_polarisations_eV": 3.83, "polarisation_of_plasmon_and_onset": "across c", "lowest_plasmon_eV": 12.2, "interband_onset_eV": null, "reflectance_percent": {"450 nm": 69, "550 nm": 69, "633 nm": 70, "650 nm": 70}, "permittivity_at_633_nm": {"ε1": -15, "ε2": 31}, "interband_ε2": {"0.5 eV": 112, "0.75 eV": 76, "1 eV": 65, "1.25 eV": 49, "1.5 eV": 42, "2 eV": 30, "3 eV": 15, "5 eV": 3.2}, "plasmonic_quality_−ε1/ε2_at_633_nm": 0.48, "colour_CIELAB": {"L*": 87, "a*": 0, "b*": 0, "C*": 0}, "sunlight_absorbed_by_an_opaque_piece_percent": 29, "daylight_through_a_10_nm_film_percent": 14, "width_of_hyperbolic_range_eV": 0.0, "absorption_of_a_small_sphere_in_water_um2_per_um3": {"400 to 700 nm": 9.9, "700 to 1350 nm": 3.0}, "mean_interband_ε2_from_800_to_2500_nm": 65}, "structure": {"cell": {"a": 5.199, "c": 8.613}, "sites": [["Y", "1a", 0, 0, 0], ["Mg", "1a", 0, 0, 0.3768], ["Mg", "1b", "1/3", "2/3", 0.4975], ["Mg", "1b", "1/3", "2/3", 0.8621], ["Zn", "1c", "2/3", "1/3", 0.4449], ["Zn", "1c", "2/3", "1/3", 0.9391], ["Zn", "3d", 0.4979, 0.5021, 0.1962], ["Zn", "3d", 0.8364, 0.1636, 0.6843]], "relaxed_in": "r²SCAN", "starting_structure": "a calculated one from the Alexandria database"}, "ground_state": {"method": "r²SCAN", "program": "dft", "energy_above_hull_meV_per_atom": 16, "magnetic_order": "none"}, "notes_on_the_results": {"notes": ["The free electrons' plasma energy is 4.27 eV (4.5 across c and 3.8 along c). The plasmon is given for light polarised across c, where the crystal conducts best. With the transitions between bands, the lowest plasmon lies at 12.20 eV, where that polarisation's ε₁ rises through zero and ε₂, with the free electrons' part, is 0.53.", "For light polarised across c, the ε₂ of the transitions between bands is already over 1 at 0.3 eV, the lowest energy that is looked at, so no onset is given. A clear window, in which it stays under 1 just above the plasmon, is looked for only where the plasmon lies under 5 eV.", "At 633 nm, depending on the polarisation, it reflects 72% across c and 66% along c, a contrast of 6 points.", "The absorption of a small sphere of it in water has no strong, clear peak between 0.5 and 5 eV, but rises to 102 μm² per μm³ by 5 eV. The sphere's plasmon needs ε₁ near −3.5 and a small ε₂.", "From 0.75 eV to 0.82 eV, ε₁ is negative for one polarisation and positive for another. But to count as hyperbolic it has to be larger in size than ε₂ in both, and no such range is 0.05 eV wide. Within that stretch it comes nearest at 0.80 eV, where ε is −20 + 79i across c and 0.67 + 75i along c."]}, "run_times": {"this_property": ["r²SCAN single point with independent-particle optics (12 atoms, 375 k-points, 136 bands, k·p interpolation between the k-points): 1.7 min on 4 vCPUs (AMD EPYC)."]}}